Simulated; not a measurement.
{"formula": "Rb3OsBr2F6", "space_group": "P-3m1", "property": "band gap", "method": {"name": "HSE06, without phonons or spin–orbit coupling", "program": "dft", "known_error": "In our one test on a magnet of a 4d or 5d metal HSE06's gap was about 2 eV wider than the measured one, and in 44 magnetic insulators of 3d metals it missed by 0.7 eV on average."}, "notes": ["Whether the gap is direct is judged in the zone of the magnetic cell, which is twice as large as the crystal's primitive cell and folds its bands.", "Excitations within a partly filled d shell can absorb light far below this gap.", "Spin–orbit coupling, which is left out, may change this gap.", "The remaining notes are on the crystal's structure and ground state.", "The magnetic orders were compared without spin–orbit coupling, which is strong on Os, and can change which is lowest.", "r²SCAN can choose the wrong magnetic order, or give one to a crystal that really has none."], "structure": {"cell": {"a": 8.446, "c": 4.683}, "sites": [["Rb", "3e", 0.5, 0, 0], ["Os", "1b", 0, 0, 0.5], ["Br", "2d", "1/3", "2/3", 0.4911], ["F", "6i", 0.1063, 0.8937, 0.7306]], "relaxed_in": "r²SCAN", "starting_structure": "a calculated one from the Alexandria database"}, "values": {"band_gap_eV": 2.82, "gap_type": "direct", "least_direct_gap_eV": 2.82, "band_gap_with_spin_orbit_eV": null}, "ground_state": {"method": "r²SCAN", "program": "dft", "energy_above_hull_meV_per_atom": 40, "band_gap_eV": 1.99, "band_gap_with_spin_orbit_eV": 1.58, "magnetic_order": "antiferromagnetic"}, "notes_on_the_results": {"notes": ["HSE06 with spin–orbit coupling isn't set up here for magnets. The change that the coupling makes in r²SCAN would leave a gap of 2.41 eV, but what it does to this partly filled shell there needn't hold in HSE06.", "The remaining notes are on the crystal's structure and ground state.", "The crystal's relaxation began in space group C2/m with 12 atoms in the primitive cell, and ended within 0.03 Å of the higher symmetry of space group P-3m1."]}, "run_times": {"this_property": ["HSE06 single point with band energies (24 atoms, 16 k-points, bands at 4 k-points, spin-polarised): 89 s on 16 vCPUs (Intel Xeon)."]}}